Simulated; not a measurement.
{"step": "CH3NH2* → CH3* + NH2*", "face": "TaSi₂(10-12)", "about": "Part of a network of reactions for the thermal atomic layer deposition of TaSi2 on itself. The slab was cut from the crystal at rev-vdW-DF2's lattice (a = 4.800, c = 6.586 Å), and is 7.6 Å thick, with its lowest 52% of atoms held and Si outermost. In rev-vdW-DF2 it had the lowest surface energy of 24 endings of 6 low-index faces that aren't polar, each in its smallest cell, at chemical potentials midway between those of the film's equilibria with its two neighbouring solids. In rev-vdW-DF2's tests of this slab with Cl, CO and an adatom, a finer k-mesh than the energies' moved an energy of adsorption by up to 0.009 eV (0.6%), a wider cell (where the site was the same) by 0.01 eV (0.7%), and more held layers by 0.06 eV (3.8%), where the percentages are of those energies' mean size.", "method": "Plane-wave PAW DFT in our DFT code. rev-vdW-DF2 made the structures and vibrations, from starts that learned potentials proposed, and r²SCAN+rVV10, optB88-vdW and RPBE are single points on those structures. optB88-vdW is close kin to rev-vdW-DF2, so their agreement shows little, and RPBE has no dispersion, so it binds large fragments too weakly. A star marks what is adsorbed. Each fragment is alone in its cell on a clean face, where a film that grows is crowded and rough. Energies are electronic, with no zero-point energy unless they say so. The slab is Ta27Si60, with its lowest 45 atoms held, in a cell of 1.53 nm² by 25 Å, with a dipole correction. Its k-mesh is 2×2 shifted for structures and 3×3 shifted for energies, which are extrapolated from a Gaussian smearing of 0.2 eV. Each energy had a search for lower electronic states. rev-vdW-DF2's also tested for a magnet, and the other methods have spin only where it found one. Wavenumbers are with the slab held still, so by the reduced mass the stretch of a bond to one of its atoms is too low, by up to about half where that atom is much the lighter. Reactants and products are each at their lowest found, and apart, from runs that aren't among those timed here. Free molecules and solids were relaxed in rev-vdW-DF2 too, in cells and meshes of their own, and each method has one cutoff for them and the slab. Atoms count as bonded within 1.22 times the sum of their covalent radii plus 0.1 Å, and hollows of different stacking aren't told apart.", "search": "The learned potential PET-MAD began 18 scans and 40 guesses with the bonds half made, and refined the lowest, which it also tried at 24 other places. Another learned potential climbed from 32 copies of the lowest tops. DFT tried 4 of the lowest paths, and a lower one may exist. Moves between sites and conformers are taken to be faster than the step. One calculator jumped between all these structures, which is the likely cause of any warning on its trajectory's energy.", "known_errors": ["Against 15 barriers of small molecules on Ru, Rh, Ir and NiAl, derived from measurements (three are those of functionals that match molecular beams, one of them RPBE), the mean absolute error was 0.41 eV (46% of the mean size) in rev-vdW-DF2, 0.50 (55%) in r²SCAN+rVV10, 0.35 (39%) in optB88-vdW and 0.16 (18%) in RPBE. On average rev-vdW-DF2 put the 7 from the gas 0.56 eV (77%) too low, the 5 splittings on the surface 0.29 eV (31%) too low and the 3 recombinations 0.28 eV (22%) too high. In rev-vdW-DF2, 29 differences between them of over 0.2 eV (0.87 on average) were 58% off, and 86% had the right sign. So rev-vdW-DF2 missed our pass mark (0.2 eV and 25%, with differences under 50% off and 85% right in sign). RPBE met it. Trends between faces are barely tested. No measured case had a halogen, a precursor or a large ligand, or was on Mo or a silicide.", "A random 162 steps were searched again on PET-MAD alone, about three times as hard and from another seed. In rev-vdW-DF2 its top was over 0.1 eV lower (about 14% of a typical barrier) in 24, and that much higher in 11. Only 10 of the lower ones were converged saddles that lead to the products, and those were at most 0.5 eV lower.", "As a test of the program alone, VASP made r²SCAN+rVV10 single points on the same structures for 1099 steps of smaller fragments without spin. Its barriers differed from our DFT code's by a mean 0.004 eV (0.6% of their mean size), and by at most 0.03."], "outcome": "The top is a saddle that was converged on DFT's forces, with a negative curvature along its mode. DFT relaxations from its two sides gave the structures before and after it. Those could stop at 0.05 eV/Å, so either may be a shelf and no true minimum.", "top_above_the_reactants_eV": {"rev-vdW-DF2": 1.73, "r²SCAN+rVV10": 1.62, "optB88-vdW": 1.66, "RPBE": 1.68, "range": "0.11 eV, 7% of their mean size (0.11 eV without RPBE)"}, "top_above_the_free_molecule_eV": {"rev-vdW-DF2": 0.68, "r²SCAN+rVV10": 0.49, "optB88-vdW": 0.62, "RPBE": 1.26, "range": "0.77 eV, 101% of their mean size (0.19 eV without RPBE)", "signs": "agree"}, "reaction_energy_eV": {"rev-vdW-DF2": -1.21, "r²SCAN+rVV10": -1.46, "optB88-vdW": -1.18, "RPBE": -1.01, "range": "0.45 eV, 37% of their mean size (0.28 eV without RPBE)", "signs": "agree"}, "rates": {"about": "By transition-state theory, at kT/h over the highest in free energy of the top and the two sides, with no tunnelling, diffusion or count of equivalent paths. Where two fragments meet, a constant is per site, and is to be multiplied by both coverages. The adsorbate's atoms vibrate harmonically on a rigid slab, with imaginary modes and those under 50 cm⁻¹ raised to that, which understates the entropy of what is loosely bound.", "°C": [200, 300, 400], "forward": {"rev-vdW-DF2_zero_point_change_to_the_top_eV": -0.22, "rev-vdW-DF2_prefactor_over_the_top_at_300_°C_per_s": "1.3e+14", "log10_rate_constant_per_s": {"rev-vdW-DF2": [-2.2, 0.8, 3.0], "r²SCAN+rVV10": [-1.0, 1.7, 3.7], "optB88-vdW": [-1.5, 1.4, 3.4], "RPBE": [-1.7, 1.2, 3.3], "range": [1.2, 0.9, 0.7], "range_without_RPBE": [1.2, 0.9, 0.7]}}, "backward": {"rev-vdW-DF2_zero_point_change_to_the_top_eV": -0.1, "rev-vdW-DF2_prefactor_over_the_top_at_300_°C_per_s": "5.4e+14", "log10_rate_constant_per_s": {"rev-vdW-DF2": [-15.6, -10.2, -6.4], "r²SCAN+rVV10": [-17.2, -11.5, -7.5], "optB88-vdW": [-14.7, -9.4, -5.7], "RPBE": [-13.1, -8.1, -4.6], "range": [4.1, 3.4, 2.9], "range_without_RPBE": [2.5, 2.1, 1.8]}}, "from_the_gas": {"about": "Of an ideal gas that is trapped at every collision, and then either leaves or takes this step, on 15 sites a nm².", "collisions_per_site_and_s_at_10_Pa": [14000.0, 13000.0, 12000.0], "log10_chance_per_collision": {"rev-vdW-DF2": [-9.0, -7.7, -6.7], "r²SCAN+rVV10": [-6.9, -6.0, -5.3], "optB88-vdW": [-8.3, -7.1, -6.3], "RPBE": [-15.1, -12.7, -11.0], "range": [8.2, 6.7, 5.7], "range_without_RPBE": [2.1, 1.7, 1.4]}}}, "in_rev-vdW-DF2": {"apart": {"CH3NH2*": "N to 1 Ta", "CH3*": "C to 1 Si and 1 Ta; H to 1 Ta", "NH2*": "N to 1 Si and 1 Ta"}, "along_the_path": {"before": {"eV_against_the_top_on_the_structures_mesh": -1.71, "parting_C1–N5_Å": 1.49, "bonded": "N to 1 Si"}, "top": {"eV_against_the_top_on_the_structures_mesh": 0.0, "parting_C1–N5_Å": 2.32, "bonded": "N to 1 Si"}, "after": {"eV_against_the_top_on_the_structures_mesh": -2.3, "parting_C1–N5_Å": 2.85, "bonded": "C to 1 Si and 1 Ta; N to 1 Si and 1 Ta"}}, "at_the_top": {"bonds_to_the_slab_Å": {"N5–Si(s)": [1.8]}, "own_bonds_Å": {"C1–H2": 1.09, "C1–H3": 1.09, "C1–H4": 1.09, "N5–H6": 1.02, "N5–H7": 1.02}, "bader_charge_e": -0.53, "bader_charges_e": {"C1": -0.06, "H2": 0.05, "H3": 0.04, "H4": 0.04, "N5": -1.4, "H6": 0.4, "H7": 0.4}, "work_function_eV": {"clean": 4.94, "with_it": 4.52}, "moment_of_the_cell_μB": 0.68, "largest_move_of_a_slab_atom_Å": 0.15, "wavenumbers_cm-1": "518i 46 72 86 131 174 455 502 536 554 596 752 804 1362 1366 1460 3011 3179 3183 3338 3458", "structure_Å": "C1 0.00 0.00 2.76; H2 0.91 0.54 2.52; H3 0.01 -0.69 3.60; H4 -0.95 0.44 2.46; N5 0.16 -1.51 1.00; H6 -0.84 -1.70 1.09; H7 0.73 -2.14 1.56; Si(s) 0.83 -0.65 -0.44"}}, "notes": ["No barrier was sought between the gas and its adsorbed state."], "run_times": ["a search for a fragment's poses with the learned potential PET-MAD (94 atoms): 149 s on 16 vCPUs (AMD EPYC).", "a search for a step's saddles with the learned potential PET-MAD (94 atoms): 1,096 s on 16 vCPUs (AMD EPYC).", "rev-vdW-DF2 search for a saddle and its ends in our DFT code, with the learned potential PET-MAD choosing the steps, 3 runs (94 atoms): 1,521 to 2,070 s each on 16 vCPUs (AMD EPYC, Intel Xeon).", "rev-vdW-DF2 relaxation of a slab in our DFT code (87 atoms): 36 s on 16 vCPUs (AMD EPYC).", "rev-vdW-DF2 single point on a slab in our DFT code, with a search for lower electronic states, 4 runs (87 to 94 atoms): 24 to 1,070 s each on 16 vCPUs (AMD EPYC, Intel Xeon).", "r²SCAN+rVV10 single point on a slab in our DFT code, with a search for lower electronic states, 3 runs (87 to 94 atoms): 135 to 547 s each on 16 vCPUs (AMD EPYC, Intel Xeon).", "optB88-vdW single point on a slab in our DFT code, with a search for lower electronic states, 3 runs (87 to 94 atoms): 43 to 920 s each on 16 vCPUs (AMD EPYC, Intel Xeon).", "RPBE single point on a slab in our DFT code, with a search for lower electronic states, 3 runs (87 to 94 atoms): 48 to 692 s each on 16 vCPUs (AMD EPYC, Intel Xeon).", "searches for saddles and their ends with a learned potential, and not DFT (94 atoms): 9 s on one shared H100.", "rev-vdW-DF2 force constants of an adsorbate by finite differences in our DFT code, 4 runs (94 atoms): 592 to 1,114 s each on 16 vCPUs (AMD EPYC, Intel Xeon)."]}